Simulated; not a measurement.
{"formula": "Mg4RhGe", "space_group": "C2/c", "property": "relaxed structure and formation energy", "method": {"name": "r²SCAN", "program": "dft", "known_error": "On alloys and other crystals with few anions or none in our tests, it missed measured formation enthalpies by 0.05 eV per atom and volumes by 1.5% on average. Its competing phases and elements may have used any of our builds. Put on one zero, their energies agreed within 0.13 meV per atom in nine of ten, but about one magnetic run in fifty ended in another state."}, "notes": ["The hull is built from a list of measured and predicted phases of these elements, in the same method. Most of those were relaxed by a learned potential and then loosely by DFT, which in a few left the potential's cell as it was.", "In our tests the cohesive energies of 22 transition metals missed by 0.4 eV per atom on average, and a compound carries its elements' errors in proportion.", "The states at the Fermi level are averaged over about 0.1 eV.", "A label such as Mg1 counts that element's sites, in the structure's order.", "The formation energy is relative to hcp Mg, fcc Rh and diamond Ge.", "Our list of phases has no other structure of this formula, so none was compared."], "values": {"formation_energy_eV_per_atom": -0.256, "energy_above_hull_meV_per_atom": 134, "cohesive_energy_eV_per_atom": 2.95, "band_gap_eV": 0.0, "states_at_fermi_level_per_eV_per_atom": 0.41, "unenhanced_sommerfeld_coefficient_mJ_per_K2_per_mol_of_atoms": 0.96, "density_g_per_cm3": 3.67, "volume_Å3_per_atom": 20.57, "magnetic_order": "none", "dimensions_of_bonding": 3, "is_polar": false, "nearest_neighbours_Å": {"Mg–Rh": 2.61, "Mg–Ge": 2.74}, "neighbours": {"Mg1": "2 Rh at 2.61 and 2.71 Å, 2 Ge at 2.78 and 2.88 Å and 8 Mg at 3.04 to 3.50 Å", "Mg2": "2 Rh at 2.61 and 2.66 Å, 2 Ge at 2.74 and 2.87 Å and 9 Mg at 3.04 to 3.50 Å", "Rh": "8 Mg (4 at 2.61, 2 at 2.66 and 2 at 2.71 Å) and 2 Rh at 2.86 Å", "Ge": "8 Mg at 2.74 to 2.88 Å"}, "lowest_mixture_of_other_formulas": [{"formula": "Mg2Ge", "space_group": "Fm-3m", "share_of_atoms": 0.5, "formation_energy_eV_per_atom": -0.351, "structure_is_from": "the Materials Project"}, {"formula": "Mg2Rh", "space_group": "I4/mmm", "share_of_atoms": 0.5, "formation_energy_eV_per_atom": -0.429, "structure_is_from": "the Materials Project"}], "energy_above_that_mixture_meV_per_atom": 134}, "structure": {"cell": {"a": 8.403, "b": 12.079, "c": 5.708, "beta": 121.58}, "sites": [["Mg", "8f", 0.1149, 0.1726, 0.076], ["Mg", "8f", 0.2063, 0.4444, 0.2727], ["Rh", "4e", 0, 0.0089, 0.25], ["Ge", "4e", 0, 0.638, 0.25]], "relaxed_in": "r²SCAN", "before_relaxation": {"source": "a guess, made by putting other elements into a known structure and scaling its cell", "space_group": "C2/c", "cell": {"a": 8.167, "b": 12.401, "c": 5.512, "beta": 114.81}, "sites": [["Mg", "8f", 0.1144, 0.1678, 0.0678], ["Mg", "8f", 0.2144, 0.4348, 0.3259], ["Rh", "4e", 0, 0.0022, 0.25], ["Ge", "4e", 0, 0.6348, 0.25]]}}, "notes_on_the_results": {"notes": ["DFT reaches this structure both by itself and after a learned potential has taken the relaxation's first steps. No distortion of lower symmetry was looked for, except any that an order of spins or orbitals brings, so the crystal may be unstable against one.", "No lower state came from starting with parallel or opposed spins."]}, "run_times": {"relaxation_and_ground_state": ["The learned potential PET-MAD, first guess at the structure, which DFT may not use (12 atoms): 12 s on 4 vCPUs (AMD EPYC).", "r²SCAN single point, 6 runs (12 atoms): from 12 s (144 k-points, light settings) to 20 s (36 k-points, spin-polarised) on 4 vCPUs (AMD EPYC), summing to 91 s.", "r²SCAN single point, 8 runs: from 9 s (12 atoms, 150 k-points, spin-polarised, light settings) to 27 s (24 atoms, 75 k-points, spin-polarised, light settings) on 16 vCPUs (AMD EPYC), summing to 2.1 min.", "r²SCAN relaxation, 3 runs (12 atoms): from 7 s (60 k-points, 2 steps) to 17 s (175 k-points, 6 steps) on 16 vCPUs (AMD EPYC), summing to 34 s.", "r²SCAN single point with band energies (12 atoms, 192 k-points, bands at 266 k-points): 18 s on 16 vCPUs (AMD EPYC).", "Together these used 54 vCPU-minutes."]}}